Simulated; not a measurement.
{"title": "A matched pair for the selective deposition of Ru: Ru(tmm)(CO)₃, with HBpin as the inhibitor, on Ru(0001) and on SiOCH", "precursor": "Ru(tmm)(CO)₃ [tricarbonyl(trimethylenemethane)ruthenium]", "inhibitor": "HBpin [pinacolborane]", "series": ["Selective deposition: Ru(tmm)(CO)₃ [tricarbonyl(trimethylenemethane)ruthenium], after each inhibitor, on two surfaces. The first is bare Ru(0001), and the second is methylated amorphous SiO₂ (a model of SiOCH), with 2.8 Si–CH₃ and 1.4 OH per nm²"], "method": "Plane-wave PAW DFT, on periodic slabs. Learned potentials quenched any glass and proposed the poses and paths, and r²SCAN+rVV10 refined the lowest, so it gives the structures, bond lengths and charges. The other functionals' energies are single points on those structures, with hybrids only where the slab has a gap. A lower pose or path may exist, and only a few sorts of first reaction were searched. On a layer those were up to three sorts at what is left of the surface, and one attack on the inhibitor.", "known_errors": "Such calculations failed our test of whether they predict a measured selectivity. A kinetic rule, which we fixed beforehand, turned their energies into a call of growth on one surface, on the other, or with no selectivity. It was right for 22 of 50 published cases (44%), where always saying “no selectivity” is right for 25. Of the 25 selective cases it got 6 and had 3 backwards, and it called 9 of the other 25 selective. Where all the functionals agreed it was right for 19 of 38. On 24 further cases it got 11, as does that same guess. This tests the slabs, the energies and that rule together, and says nothing of any one energy's accuracy. The simpler comparisons of rates that are given here weren't tested themselves, and neither they nor the methods' agreement should be read as a forecast of whether or where a film grows. Each surface is one small, ideal patch, which is taken to stay as it is. A rate is that of the most reactive site that was found, however scarce, so a face with few such sites can seem as reactive as one with many. Steps, grain boundaries, dirt, later reactions, the precursor's decomposition in the gas and the growth of nuclei are left out, so a ratio of first steps' rates isn't a film's selectivity. This method's transition states missed our check against measurements: r²SCAN+rVV10 put 18 of 19, mostly of small molecules on silicon and metals, lower against the gas than experiments do, and was off by 0.38 eV on average (76% of their mean size, or 3.7 decades in a rate at 250 °C), and rev-vdW-DF2 by 0.30 eV (59%). A second check judged r²SCAN+rVV10's mean errors by pass marks that we fixed beforehand. Its measurements are mostly of small molecules, and its desorptions mostly of weakly bound ones, near 200 K. The 55 free-energy barriers to desorption from metals were 22% off, mostly too high, which passes, but is no better than guessing one value for all (rev-vdW-DF2 was 30% off, mostly too low, and misses). Without Au and Ag r²SCAN+rVV10's error is 32%, which would miss. The 31 on bare oxides and graphite were 18% off, which passes (rev-vdW-DF2 was 29% off, and misses). The 20 prefactors of desorption were 1.5 decades off, mostly too high, which only just passes, but is no better than guessing one value for all. The 16 free-energy barriers to a first reaction on metals were 26% off, mostly too low, which misses (rev-vdW-DF2 was 26% off, mostly too low, and misses). The 14 free-energy barriers to a layer's decomposition on metals were 51% off, mostly too high, which misses, and is no better than guessing one value for all (rev-vdW-DF2 was 50% off, and misses). The worst was four times too high, in a perfect layer that left its fragments no free site, and 3 more layers gave no value. The 10 chances that a precursor reacts at a collision were 4.2 decades off, too high in 8, which misses, and is no better than guessing one value for all (rev-vdW-DF2 was 4.0 decades off, too high in 8, and misses). About half of those references are our estimates from the dose that saturates a face, whereas the calculation is for its best site. The 12 chances that H₂ or CH₄ reacts at a collision with a metal were 1.6 decades off, too high in 12, which passes (rev-vdW-DF2 was 1.0 decades off, too high in 10, and passes). The 43 full layers' densities were 27% off, which misses. On metals the outcome was right for 42 of 43 molecules that react on heating, and 18 of 27 that leave whole, which misses. Another 5 of its slowest cases hadn't ended. No rate was checked for a precursor of Mo, Ru or Hf, on a native oxide, or for any precursor on a layer. The SiOCH slab may not be in its lowest form. ", "definitions": "Energies are electronic ones, in eV, with no zero-point term. A binding energy, a top and a reaction energy count from the surface and the molecule apart, and are negative where they lie lower. A reaction's top is its highest saddle, or what stands in for one, and its products may lie higher still. Its barrier is that top above the whole molecule's bound state, as it's given. No barrier was searched between that state and the gas or a path's start, so the desorption barrier is taken as the binding's size. A reaction's values are those of the site where its path was followed, and its product may lie lower at another. A table of the fastest reaction's rates takes each method's own fastest at each temperature. But on a layer each reaction's way in from the gas was followed too, and gives the top where it's the harder step. A star marks what is bound to the surface, and ·H a molecule or ligand that has taken up a hydrogen.", "rates": {"about": "Rates are by transition-state theory, from each named method's energies on r²SCAN+rVV10's structures, with a value for each temperature. The spread is the range of the methods' logarithms. rev-vdW-DF2 and optB88-vdW are close kin, so their agreement shows little. Gases are ideal, with their translation, rigid rotation, symmetry number and spin. Calculated vibrations are r²SCAN+rVV10's harmonic ones, of the whole molecule and of the surface's light atoms that it engages. A small imaginary one counts as real, and any under 50 cm⁻¹ is raised to that. Estimated vibrations come from a rule of ours, which turns a gas's rigid motions into soft vibrations and is fitted to calculated ones, so their prefactors are only typical ones. On 919 calculated states, most of them outside that fit, it misses the free energy's thermal part by 12% on average (about 13-fold in a rate at 280 °C), and by far more with bulky ligands, so it's shifted to match a like calculated state where there is one. For a bulky precursor that is bonded or reacting on an insulator's layer, that shift instead comes from fits of ours to how tightly its structure is held, made on about 4,000 calculated states. With each face left out in turn, they miss those states' thermal part by 5% on average (about threefold in a rate at 250 °C). They're less sure in the most crowded states, and at a top that is no saddle. On a conductor's layer the same fits are used, and are less sure, since they were made on insulators. They're corrected there by half of their mean miss on the clean face, for that precursor or else for others. Every site is taken to cover 0.2 nm², to match the calculated one, to ignore its neighbours and to trap each molecule that strikes it while it's empty. Desorption follows from that by detailed balance. “At once” marks a constant over kT/h, about 10¹³ s⁻¹, where this theory fails and no spread is given. A reaction's rate is how fast an unreacted site is converted for good, if that were its only reaction. A product can fall back until its by-product leaves, or until a further step uses it up, which is assumed to take a second. Only the time that a site spends unreacted is counted, so a rate can exceed that step's. An H atom that splits off an arriving molecule on a metal is assumed not to return. The rate includes the wait for a molecule, so it can't exceed the collisions, and methods that all reach that limit may still differ on the barrier. Tunnelling, other conformers and a weakly bound molecule's free gliding are left out, so the spread isn't the whole error. These are single steps on an ideal face, and not rates of growth.", "celsius": [150, 250, 350], "pressures_Pa": {"precursor": 10, "inhibitor": 100}}, "surfaces": {"Ru(0001)": {"is": "bare Ru(0001)", "work_function_eV": {"r²SCAN+rVV10": 5.15}}, "SiOCH": {"is": "methylated amorphous SiO₂ (a model of SiOCH), with 2.8 Si–CH₃ and 1.4 OH per nm²", "note": "This is one patch of 1.5 nm² of one glass, whose sites differ from each other and from other patches'. It has strained small rings, and hollows about 5 Å deep. Its methyls are all on top, where a real low-k film also has them inside, and often pores.", "slab's_band_edges_from_the_vacuum_eV": {"r²SCAN+rVV10": {"highest_filled": -7.73, "lowest_empty": -1.43}, "HSE06-D3(BJ)": {"highest_filled": -8.57, "lowest_empty": -1.24}}}}, "precursor_on_the_clean_surfaces": {"Ru(0001)": {"doubts": ["Some of these results are doubtful; see the notes after them."], "whole_molecule": {"held_by": "10 bonds between its C and the face's Ru, 3 bonds between its Ru and the face's Ru and 1 bond between its O and the face's Ru", "shortest_distances_Å": {"its C to the face's Ru": 2.0, "its Ru to the face's Ru": 2.66, "its O to the face's Ru": 2.19}, "its_most_stretched_bond": "Ru–C, by 61%", "bader_charge_of_the_bound_molecule_e": -1.39, "binding_energy_eV": {"r²SCAN+rVV10": -4.17, "rev-vdW-DF2": -3.54, "optB88-vdW": -3.2, "spread": "0.97 eV (23%)"}, "vibrations": "calculated", "desorption": {"log10_prefactor_per_second_at_250_C": 18.9, "log10_rate_constant_per_second": {"r²SCAN+rVV10": [-32.3, -22.5, -15.8], "rev-vdW-DF2": [-24.7, -16.3, -10.7], "optB88-vdW": [-20.7, -13.1, -8.0], "spread": [11.6, 9.4, 7.8]}}}, "fastest_reaction_by_r²SCAN+rVV10_at_250_C": {"equation": "Ru(tmm)(CO)₃ → C₇H₅O₃Ru* + H*, by C–H scission", "doubts": ["Its top is the highest structure on the lowest way through all that DFT's search calculated, and may be no true saddle.", "Some of these results are doubtful; see the notes after them."], "sort": "scission of one of its C–H bonds", "lengths_at_its_top_Å": {"C–H, parting": 1.57}, "bader_charge_of_the_gas's_atoms_at_its_end_e": -1.74, "reaction_energy_eV": {"r²SCAN+rVV10": -4.55, "rev-vdW-DF2": -3.88, "optB88-vdW": -3.49, "spread": "1.06 eV (23%)"}, "vibrations": "calculated", "log10_prefactor_per_second_at_250_C": 13.1, "notes_on_the_results": {"doubts": ["An approximate top stands in for its transition state, so its rate is rough."]}}, "other_reactions": [{"equation": "Ru(tmm)(CO)₃ → Ru(tmm)(CO)₂* + CO*", "doubts": ["Some of these results are doubtful; see the notes after them."], "r²SCAN+rVV10": {"reaction_energy_eV": -4.26}, "notes_on_the_results": {"doubts": ["At 250 °C its product mostly falls back.", "Its top has no imaginary vibration among the atoms that were moved, so it's very flat, or needs more of the face to move.", "Its reaction energy is that of a lower form of the product, to which no way was calculated."]}}], "notes_on_the_results": {"doubts": ["The bound molecule has a bond far longer than in the gas (Ru–C, by 61%), so it's only loosely called whole. Its binding, and the barriers that count from it, are those of a molecule that has already opened or partly come apart."]}}, "SiOCH": {"cell": "1.45 nm², 109 atoms before the gas, 1×1 k-points and 540 eV", "whole_molecule": {"held_by": "1 hydrogen bond between its O and the face's H", "shortest_distances_Å": {"its O to the face's H": 2.1}, "bader_charge_of_the_bound_molecule_e": 0.0, "binding_energy_eV": {"r²SCAN+rVV10": -0.62, "rev-vdW-DF2": -0.55, "optB88-vdW": -0.78, "HSE06-D3(BJ)": -0.7, "ωB97M-V": -0.64, "spread": "0.23 eV (37%)"}, "vibrations": "calculated", "desorption": {"log10_prefactor_per_second_at_250_C": 17.4, "log10_rate_constant_per_second": {"r²SCAN+rVV10": [11.4, 12.6, "at once"], "rev-vdW-DF2": [12.3, "at once", "at once"], "optB88-vdW": [9.5, 11.0, 12.0], "HSE06-D3(BJ)": [10.5, 11.8, 12.7], "ωB97M-V": [11.2, 12.4, "at once"], "spread": [2.8, null, null]}}}, "fastest_reaction_by_r²SCAN+rVV10_at_250_C": {"equation": "O–H* + Ru(tmm)(CO)₃ → O–Ru(CO)₃(tmm·H)*", "doubts": ["Some of these results are doubtful; see the notes after them."], "sort": "addition of the face's O–H to its tmm ligand and its Ru", "lengths_at_its_top_Å": {"O–H, parting": 0.99, "H–C, forming": 1.87, "Ru–O, forming": 2.7}, "bader_charge_of_the_gas's_atoms_at_its_end_e": 0.73, "reaction_energy_eV": {"r²SCAN+rVV10": -0.94, "rev-vdW-DF2": -0.77, "optB88-vdW": -1.09, "HSE06-D3(BJ)": -0.95, "ωB97M-V": -1.05, "spread": "0.32 eV (34%)"}, "vibrations": "calculated", "log10_prefactor_per_second_at_250_C": 13.0, "notes_on_the_results": {"doubts": ["By r²SCAN+rVV10 at 250 °C its product mostly falls back, so its rate rests on the assumed further step, and would be higher if that is quicker.", "Its saddle is very loose, or another motion's.", "Its reaction energy is that of a lower form of the product, to which no way was calculated."]}}, "other_reactions": [{"equation": "Ru(tmm)(CO)₃ → Ru(tmm)(CO)₂* + CO", "r²SCAN+rVV10": {"reaction_energy_with_the_by_product_in_the_gas_eV": 1.17}}]}}, "inhibitor_on_the_clean_surfaces": {"SiOCH": {"cell": "1.45 nm², 109 atoms before the gas, 1×1 k-points and 540 eV", "whole_molecule": {"held_by": "1 hydrogen bond between its O and the face's H", "shortest_distances_Å": {"its O to the face's H": 1.82}, "bader_charge_of_the_bound_molecule_e": 0.02, "binding_energy_eV": {"r²SCAN+rVV10": -0.77, "rev-vdW-DF2": -0.71, "optB88-vdW": -0.96, "HSE06-D3(BJ)": -0.82, "ωB97M-V": -0.83, "spread": "0.25 eV (32%)"}, "vibrations": "calculated", "desorption": {"log10_prefactor_per_second_at_250_C": 17.3, "log10_rate_constant_per_second": {"r²SCAN+rVV10": [9.5, 11.0, 12.0], "rev-vdW-DF2": [10.2, 11.6, 12.5], "optB88-vdW": [7.2, 9.1, 10.4], "HSE06-D3(BJ)": [8.9, 10.5, 11.6], "ωB97M-V": [8.8, 10.4, 11.5], "spread": [3.0, 2.5, 2.1]}}}, "fastest_reaction_by_r²SCAN+rVV10_at_250_C": {"equation": "O–H* + HBpin → O–B(pin)* + H₂", "sort": "exchange of its H with the face's O–H", "lengths_at_its_top_Å": {"O–H, parting": 1.19, "B–H, parting": 1.36, "H–H, forming": 1.07, "B–O, forming": 1.62}, "reaction_energy_with_the_by_product_in_the_gas_eV": {"r²SCAN+rVV10": -1.25, "rev-vdW-DF2": -1.17, "optB88-vdW": -1.34, "HSE06-D3(BJ)": -1.22, "ωB97M-V": -1.25, "spread": "0.17 eV (14%)"}, "desorption_barrier_of_the_by_product_eV": {"r²SCAN+rVV10": 0.08, "rev-vdW-DF2": 0.09, "optB88-vdW": 0.13, "HSE06-D3(BJ)": 0.1, "ωB97M-V": 0.09, "spread": "0.05 eV"}, "vibrations": "calculated", "log10_prefactor_per_second_at_250_C": 12.5}}}, "inhibitor_layers": {"Ru(0001)": {"form": "a layer of BC₆H₁₂O₂ from HBpin, held by B–Ru and O–Ru bonds (HBpin → BC₆H₁₂O₂* + ½ H₂)", "molecules_in_the_cell": 4, "molecules_per_nm2": 2.5, "height_Å": 5.9, "bonds_to_the_face": {"B–Ru": {"for_each_molecule": 1.5, "mean_Å": 2.27}, "O–Ru": {"for_each_molecule": 1.0, "mean_Å": 2.24}}, "share_of_the_face_hidden_from_above": 0.91, "widest_opening_from_above_Å": 1.5, "widest_opening_with_one_missing_Å": 5.1, "energy_of_adding_the_first_eV": {"r²SCAN+rVV10": -1.46, "rev-vdW-DF2": -1.14, "optB88-vdW": -1.14, "spread": "0.32 eV (22%)"}}, "SiOCH": {"no_layer": "No layer was built, since by r²SCAN+rVV10 the whole molecule leaves within a second even at 100 °C, and no reaction that was found would leave a lasting product within an hour at 1 kPa and up to 400 °C."}}, "precursor_on_a_full_layer": {"Ru(0001)": {"cell": "1.57 nm², with 184 atoms in the slab and its layer, 2×2 k-points and a cutoff of 540 eV", "whole_molecule": {"held_by": "no bond or hydrogen bond, going by distances", "shortest_distances_Å": {"its C to an inhibitor's H": 2.57}, "height_of_its_Ru_above_the_undisturbed_layer's_highest_heavy_atom_Å": 2.5, "bader_charge_of_the_bound_molecule_e": -0.02, "binding_energy_eV": {"r²SCAN+rVV10": -0.5, "rev-vdW-DF2": -0.36, "optB88-vdW": -0.54, "spread": "0.18 eV (36%)"}, "vibrations": "estimated", "desorption": {"log10_rate_constant_per_second": {"r²SCAN+rVV10": [12.9, "at once", "at once"], "rev-vdW-DF2": ["at once", "at once", "at once"], "optB88-vdW": [12.4, "at once", "at once"]}}}}}, "precursor_on_a_layer_with_one_molecule_missing": {"Ru(0001)": {"cell": "1.57 nm², with 163 atoms in the slab and its layer, 2×2 k-points and a cutoff of 540 eV", "not_searched": ["No further reaction was searched, since in the learned potential the precursor reacts freely with the face itself."], "whole_molecule": {"held_by": "bonding of its C to the face's Ru, bonding of its Ru to the face's Ru and bonding of its O to the face's Ru", "shortest_distances_Å": {"its C to the face's Ru": 1.96}, "height_of_its_Ru_above_the_undisturbed_layer's_highest_heavy_atom_Å": -3.0, "bader_charge_of_the_bound_molecule_e": -1.32, "binding_energy_eV": {"r²SCAN+rVV10": -4.09, "rev-vdW-DF2": -3.43, "optB88-vdW": -3.33, "spread": "0.76 eV (19%)"}, "vibrations": "estimated", "desorption": {"log10_prefactor_per_second_at_250_C": 19.3, "log10_rate_constant_per_second": {"r²SCAN+rVV10": [-29.3, -20.0, -13.7], "rev-vdW-DF2": [-21.4, -13.6, -8.4], "optB88-vdW": [-20.2, -12.7, -7.6], "spread": [9.1, 7.3, 6.1]}}}}}, "comparison": {"about": "These are calculated steps on ideal slabs, and no forecast of whether or where a film grows, even where the methods agree. A rule that we built on such steps called 22 of 50 published cases of selective deposition rightly (44%), where always saying “no selectivity” gets 25. What follows comes from the same states as the rates above. The precursor's uptake is how often an empty site gains it for at least a second. Where the bound molecule stays that long, every collision is assumed to count, less any that a calculated saddle before that state turns back. Otherwise it's the collisions times the chance of its likeliest reaction that leaves its central atom there. It has a range where a product can fall back or carry that atom off, or where the whole molecule, if it ignored its neighbours, would fill most sites but leaves within a second, as the further step that uses that state up takes a second or no time. Where r²SCAN+rVV10 has a by-product leave within that second, its calculated exit is the further step, and gives no range. By our own criterion the inhibitor stays where a lone molecule takes the layer's form within 100 s at 100 Pa, and then can't return to the gas within a second. A form that loses an H to a metal, or an acidic one to a bare metallic nitride's N or a metal's adsorbed O (whose hop to the metal is assumed), stays instead unless it's over 0.2 eV uphill in free energy, with that H adsorbed or gone as H₂ at 0.1 Pa, and always where we lack the H's energy. The layer is then taken to be complete, unless heat removes one of its molecules, or takes one over the top of a scission on a metal (other than a β hydrogen's), within a second, which may only thin it, and the precursor then has no rate. Nor has it where a form that wouldn't last crosses such a top, or loses one of two fragments other than H, sooner than it returns to the gas. Otherwise, where no form stays the surface is taken to be clean, though a few molecules may still break there, and where only another form does, whose layer wasn't calculated, the precursor has no rate. A layer is full by our own cut-off on what a further molecule gains, and a missing molecule's site is as it was before the inhibitor came. Further bonds, cross-links and reactions of a molecule's leftover ligands are left out, and only a few sorts of loss were searched. A form that has given off a by-product is assumed not to return, though on a hydroxylated oxide it might, by taking a neighbouring OH's proton.", "the_inhibitor's_fate": {"Ru(0001)": {"note": "These leave out its decomposition, which has no calculated rate.", "r²SCAN+rVV10": ["stays unless it decomposes", "stays unless it decomposes", "stays unless it decomposes"], "rev-vdW-DF2": ["stays unless it decomposes", "stays unless it decomposes", "stays unless it decomposes"]}, "SiOCH": {"r²SCAN+rVV10": ["reacts too slowly to stay", "reacts too slowly to stay", "reacts too slowly to stay"], "rev-vdW-DF2": ["reacts too slowly to stay", "reacts too slowly to stay", "reacts too slowly to stay"], "optB88-vdW": ["reacts too slowly to stay", "reacts too slowly to stay", "reacts too slowly to stay"], "HSE06-D3(BJ)": ["reacts too slowly to stay", "reacts too slowly to stay", "reacts too slowly to stay"], "ωB97M-V": ["reacts too slowly to stay", "reacts too slowly to stay", "reacts too slowly to stay"]}}, "log10_of_the_precursor's_uptake_on_Ru(0001)_over_that_on_SiOCH": {"without the inhibitor": {"r²SCAN+rVV10": [11.0, 10.3, "8.9 to 11.4"], "rev-vdW-DF2": [11.2, "9.9 to 11.8", "9.0 to 12.7"], "optB88-vdW": ["7.5 to 8.8", "7.0 to 10.2"]}}, "at_250_C": {"the inhibitor": "By r²SCAN+rVV10, on Ru(0001) the inhibitor stays unless it decomposes, and on SiOCH it reacts too slowly to stay. On Ru(0001) no rate is given for the layer's loss by heat or H₂. The film's own surface is like Ru(0001), so in this model further doses of the inhibitor would fare on the film as they do there.", "without the inhibitor": "By r²SCAN+rVV10, on Ru(0001) the precursor binds by 4.2 eV and stays, and is assumed to be taken up at every collision, which is an upper limit, as any barrier on its way in is left out. On Ru(0001) its bound state already has a bond far longer than in the gas, and so is partly reacted. On SiOCH the precursor is taken up by reacting (O–H* + Ru(tmm)(CO)₃ → O–Ru(CO)₃(tmm·H)*), at about 10^-6 s⁻¹. On SiOCH that reaction may have an easier way than the one that is given, so the rate may be too low. Its calculated uptake is at least tenfold faster on Ru(0001) by all 3 methods."}}, "run_times": {"about": "Measured hours of all the calculations that this pair draws on, most of which other records share. A card is a GPU.", "programs": ["dft", "dft", "PET-MAD-S 1.6.0", "dft-python", "simple-dftd3 1.7"], "r²SCAN+rVV10": {"core_hours": 1132.21}, "rev-vdW-DF2": {"core_hours": 149.51}, "optB88-vdW": {"core_hours": 150.36}, "HSE06-D3(BJ)": {"core_hours": 13.64, "card_hours": 0.05}, "ωB97M-V": {"core_hours": 31.11, "card_hours": 0.1}, "searches, and other runs": {"core_hours": 361.47, "card_hours": 0.15}}}